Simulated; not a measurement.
{"formula": "K2P3", "space_group": "Fddd", "property": "band gap under pressure", "method": {"name": "r²SCAN+rVV10, from cells of slightly less and more volume with the shape and atoms relaxed, at 0 K", "program": "dft", "known_error": "In our tests of r²SCAN on nine mostly stiff crystals without moments, the gap's dE/d ln V was on average 1.0 eV from the measured one and its dE/dP 7 meV per GPa, though a soft crystal's error per GPa can be many times that."}, "notes": ["The remaining notes are on the crystal's structure and ground state.", "The gap in r²SCAN+rVV10 is typically 20 to 30% too narrow, by our tests."], "caution": "Some of these results are doubtful; see the notes after them.", "values": {"gap_slope_with_pressure_meV_per_GPa": -0.3, "gap_slope_with_log_volume_eV": 0.01, "least_direct_gap_slope_with_log_volume_eV": -0.01, "hydrostatic_bulk_modulus_GPa": 20.6}, "structure": {"origin_choice": 2, "cell": {"a": 8.242, "b": 14.646, "c": 18.573}, "sites": [["K", "16g", 0.125, 0.125, 0.2508], ["K", "16g", 0.125, 0.125, 0.4891], ["P", "16f", 0.125, 0.4782, 0.125], ["P", "32h", 0.1021, 0.3014, 0.8769]], "relaxed_in": "r²SCAN+rVV10", "starting_structure": "a calculated one from the Materials Project"}, "ground_state": {"method": "r²SCAN+rVV10", "program": "dft", "energy_above_hull_meV_per_atom": 0, "band_gap_eV": 1.23, "magnetic_order": "none"}, "notes_on_the_results": {"notes": ["With 2% less and more volume (steps of 0.02 in ln V), and the shape and atoms relaxed, the pressure changes by +0.43 and −0.40 GPa, which is a bulk modulus of 20.6 GPa. Each 1% of volume changes a by 0.44%, b by 0.36% and c by 0.21%.", "The r²SCAN+rVV10 gap changes by −1 meV when squeezed and by −1 meV when stretched, so dE/d ln V is 0.01 eV and dE/dP is −0.3 meV per GPa. The two sides differ, so that slope is rough.", "The least direct gap changes by −1 meV when squeezed and by −1 meV when stretched, so its dE/d ln V is −0.01 eV and its dE/dP is 0.7 meV per GPa. The two sides differ, so that slope is rough.", "A slope of under 1 eV in the volume is within the method's error, so even its sign is unsure."]}, "run_times": {"this_property": ["r²SCAN+rVV10 relaxation in a fixed cell, 6 runs (20 atoms, 96 k-points): from 13 s (1 step) to 34 s (4 steps) on 16 vCPUs (Intel Xeon), summing to 2.2 min.", "r²SCAN+rVV10 single point with band energies, 3 runs (20 atoms, 3×3×3 k-mesh, bands at 15 k-points): 7 to 9 s each on 16 vCPUs (Intel Xeon), summing to 23 s.", "Together these used 41 vCPU-minutes."]}}